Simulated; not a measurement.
{"formula": "RbK3Mg2Sn2", "space_group": "Pm", "property": "relaxed structure and formation energy", "method": {"name": "r²SCAN", "program": "dft", "known_error": "On alloys and other crystals with few anions or none in our tests, it missed measured formation enthalpies by 0.05 eV per atom and volumes by 1.5% on average. Its competing phases and elements may have used any of our builds. Put on one zero, their energies agreed within 0.13 meV per atom in nine of ten, but about one magnetic run in fifty ended in another state."}, "notes": ["A learned potential took the relaxation's first steps, and DFT finished it. No distortion of lower symmetry was looked for, except any that an order of spins or orbitals brings, so the crystal may be unstable against one.", "The values with spin–orbit coupling rest on a further run, with no atom moved. All the others leave it out.", "The hull is built from a list of measured and predicted phases of these elements, in the same method. Most of those were relaxed by a learned potential and then loosely by DFT, which in a few left the potential's cell as it was.", "A label such as K1 counts that element's sites, in the structure's order.", "The formation energy is relative to bcc Rb, bcc K, hcp Mg and grey Sn.", "Our list of phases has no other structure of this formula, so none was compared."], "caution": "Some of these results are doubtful; see the notes after them.", "structure": {"cell": {"a": 7.051, "b": 6.538, "c": 7.175, "beta": 103.3}, "sites": [["Rb", "1a", 0, 0, 0], ["K", "1a", 0.3442, 0, 0.6632], ["K", "1b", 0.0752, 0.5, 0.3878], ["K", "1b", 0.7306, 0.5, 0.7234], ["Mg", "2c", 0.5397, 0.2503, 0.1947], ["Sn", "1a", 0.7889, 0, 0.4551], ["Sn", "1b", 0.288, 0.5, 0.9358]], "relaxed_in": "r²SCAN", "before_relaxation": {"source": "a calculated one from the Open Quantum Materials Database", "space_group": "Pm", "cell": {"a": 7.1, "b": 6.56, "c": 7.175, "beta": 103.01}, "sites": [["Rb", "1a", 0, 0, 0], ["K", "1a", 0.3464, 0, 0.659], ["K", "1b", 0.0685, 0.5, 0.3824], ["K", "1b", 0.7227, 0.5, 0.7223], ["Mg", "2c", 0.536, 0.2503, 0.1917], ["Sn", "1a", 0.7898, 0, 0.4529], ["Sn", "1b", 0.2801, 0.5, 0.9324]]}}, "values": {"formation_energy_eV_per_atom": -0.241, "energy_above_hull_meV_per_atom": 3, "cohesive_energy_eV_per_atom": 1.9, "band_gap_eV": 0.39, "gap_is_direct": false, "least_direct_gap_eV": 0.69, "density_g_per_cm3": 2.52, "volume_Å3_per_atom": 40.24, "magnetic_order": "none", "formation_energy_with_spin_orbit_eV_per_atom": -0.242, "band_gap_with_spin_orbit_eV": 0.39, "least_direct_gap_with_spin_orbit_eV": 0.66, "dimensions_of_bonding": 3, "is_polar": true, "nearest_neighbours_Å": {"Mg–Sn": 2.78, "K–Sn": 3.77, "K–K": 3.79, "Rb–K": 3.8}, "neighbours": {"Rb": "7 K at 3.80 to 4.82 Å, 4 Sn (1 at 3.85, 1 at 3.89 and 2 at 3.93 Å) and 4 Mg (2 at 4.08 and 2 at 4.15 Å)", "K1": "4 Sn (1 at 3.77, 1 at 3.86 and 2 at 3.88 Å), 3 Rb (1 at 3.80, 1 at 4.70 and 1 at 4.82 Å), 4 K (2 at 4.06 and 2 at 4.21 Å) and 4 Mg (2 at 4.09 and 2 at 4.24 Å)", "K2": "5 K (3 at 3.79 to 4.06 and 2 at 4.69 to 4.83 Å), 4 Sn (2 at 3.87 and 2 at 3.93 Å), 4 Mg (2 at 4.05 and 2 at 4.17 Å) and 2 Rb at 4.25 Å", "K3": "4 Sn (1 at 3.77, 2 at 3.86 and 1 at 3.87 Å), 5 K at 3.79 to 4.83 Å, 2 Rb at 4.06 Å and 4 Mg (2 at 4.06 and 2 at 4.24 Å)", "Mg": "2 Sn at 2.78 Å (180° apart), 2 Mg at 3.27 Å, 6 K at 4.05 to 4.24 Å and 2 Rb at 4.08 and 4.15 Å", "Sn1 and Sn2": "2 Mg at 2.78 Å (72° apart), 6 K at 3.77 to 3.93 Å and 2 Rb at 3.85 to 3.93 Å"}, "lowest_mixture_of_other_formulas": [{"formula": "K2MgSn", "space_group": "Cmcm", "share_of_atoms": 0.75, "formation_energy_eV_per_atom": -0.247, "structure_is_from": "OQMD"}, {"formula": "Rb2MgSn", "space_group": "Cmcm", "share_of_atoms": 0.25, "formation_energy_eV_per_atom": -0.233, "structure_is_from": "OQMD"}], "energy_above_that_mixture_meV_per_atom": 3}, "notes_on_the_results": {"notes": ["With a gap as narrow as this crystal's, r²SCAN can put the wrong valley lowest, as it does in Ge.", "No moments survive from a start with parallel spins.", "The band gap is indirect, from the zone-boundary point k = (0.5, 0, −0.5) to a point near k = (0.04, 0, 0.04). The least direct gap lies at Γ. Here k is in the reciprocal axes of the conventional cell.", "In r²SCAN, a gap as narrow as this crystal's is often half the real one, or less."]}, "run_times": {"relaxation_and_ground_state": ["The learned potential PET-MAD, first guess at the structure, which DFT may not use (8 atoms): 15 s on 4 vCPUs (AMD EPYC).", "r²SCAN single point, 2 runs (8 atoms): 9 s (36 k-points) and 20 s (30 k-points, spin-polarised) on 4 vCPUs (Intel Xeon).", "r²SCAN relaxation, 2 runs (8 atoms): 7 s (126 k-points, 2 steps) and 9 s (60 k-points, 5 steps) on 16 vCPUs (AMD EPYC).", "r²SCAN single point with band energies (8 atoms, 80 k-points, bands at 134 k-points): 19 s on 16 vCPUs (Intel Xeon).", "r²SCAN single point with band energies, 2 runs (8 atoms, 80 k-points): 19 s (bands at 31 k-points) and 23 s (bands at 20 k-points) on 4 vCPUs (Intel Xeon).", "r²SCAN+SOC single point with band energies (8 atoms, 36 k-points, bands at 15 k-points): 8 s on 16 vCPUs (AMD EPYC).", "Together these used 17 vCPU-minutes."]}}